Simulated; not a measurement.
{"series": "Capture at the levels of Sc_Ga–N_i in wurtzite GaN", "what_changes": "the charge", "about": "These values are gathered from the members' own records, and the series may have further members that aren't given here. A pair of members is compared in the methods that have both. The methods disagree on it if two put it in opposite orders, each by more than any stated margin, and it's otherwise too close to tell if one is within that margin. Signs are counted likewise. A percentage is null where the mean size is within the margin. Agreement between methods doesn't show that they're right.", "quantities": [{"quantity": "the level above the valence band, in eV", "methods_and_checks": ["DFT, in supercells of 120 to 224 sites, with the screened hybrid HSE06, r²SCAN with 1/ε∞ of exact exchange (DD-r²SCAN), the middle-range hybrid HISS and plain r²SCAN. Each has its own band edges and its own curves, along the line between the two charges' minima. A small v is a vacancy. HSE06's levels passed their lab check, missing 55 measured ones, mostly in Si, Ge and GaN, by 0.13 eV on average (10% of the gap), while HISS's and r²SCAN's failed it. HSE06's differences within a host missed by 0.14 eV, nearly their own mean size, its only three in oxides were about 0.4 eV too shallow, and no gate oxide or silicon nitride was checked."], "members": [{"member": "(+2/+1)", "note": "Its own record has further notes. It's outside the gap in r²SCAN.", "HSE06": 0.52, "DD-r²SCAN": 0.61, "HISS": 0.75, "r²SCAN": -0.03}, {"member": "(+1/0)", "HSE06": 1.39, "DD-r²SCAN": 1.65, "HISS": 1.75, "r²SCAN": 0.88}, {"member": "(0/-1)", "HSE06": 2.4, "DD-r²SCAN": 2.66, "HISS": 2.85, "r²SCAN": 1.85}], "agreement": {"margin": 0.03, "all methods": {"on_each_member's_sign": {"disagree": 0}, "on_each_pair's_order": {"agree": 3, "disagree": 0}}, "DD-r²SCAN against HSE06": {"on_each_member's_sign": {"agree": 3, "disagree": 0}, "on_each_pair's_order": {"agree": 3, "disagree": 0}, "mean_difference": 0.203, "mean_absolute_difference_as_percent_of_the_mean_size": 14.2, "mean_absolute_difference_in_changes_between_members_as_percent_of_their_mean_size": 9.0}, "HISS against HSE06": {"on_each_member's_sign": {"agree": 3, "disagree": 0}, "on_each_pair's_order": {"agree": 3, "disagree": 0}, "mean_difference": 0.347, "mean_absolute_difference_as_percent_of_the_mean_size": 24.1, "mean_absolute_difference_in_changes_between_members_as_percent_of_their_mean_size": 11.7}, "r²SCAN against HSE06": {"on_each_member's_sign": {"disagree": 0}, "on_each_pair's_order": {"agree": 3, "disagree": 0}, "mean_difference": -0.537, "mean_absolute_difference_as_percent_of_the_mean_size": 37.4, "mean_absolute_difference_in_changes_between_members_as_percent_of_their_mean_size": 2.1}}}, {"quantity": "the mean of the two charges' relaxation energies, in eV", "methods_and_checks": ["DFT, in supercells of 120 to 224 sites, with the screened hybrid HSE06, r²SCAN with 1/ε∞ of exact exchange (DD-r²SCAN), the middle-range hybrid HISS and plain r²SCAN. Each has its own band edges and its own curves, along the line between the two charges' minima. A small v is a vacancy. These missed their lab check: 20 in HSE06, mostly in GaN, were too large by 0.17 eV on average (53% of their mean), as an offset and not a factor, though changes within a host were good to 28%."], "members": [{"member": "(+2/+1)", "note": "Its own record has further notes. DD-r²SCAN's and r²SCAN's rest on an extended curve.", "HSE06": 1.33, "DD-r²SCAN": 1.36, "HISS": 1.5, "r²SCAN": 1.09}, {"member": "(+1/0)", "HSE06": 1.12, "DD-r²SCAN": 1.16, "HISS": 1.27, "r²SCAN": 0.96}, {"member": "(0/-1)", "HSE06": 0.93, "DD-r²SCAN": 0.97, "r²SCAN": 0.87}]}, {"quantity": "the classical barrier to capturing an electron, in eV, where the level is in the gap and the curves give one under 2.5", "methods_and_checks": ["DFT, in supercells of 120 to 224 sites, with the screened hybrid HSE06, r²SCAN with 1/ε∞ of exact exchange (DD-r²SCAN), the middle-range hybrid HISS and plain r²SCAN. Each has its own band edges and its own curves, along the line between the two charges' minima. A small v is a vacancy. These missed their lab check: half of 16 in HSE06 were 0.12 to 2.3 eV where the measured activation energy is under 0.09, so a high one doesn't show that the real capture is slow."], "members": [{"member": "(+2/+1)", "note": "Its own record has further notes. HSE06's is not found, as the level stops moving."}, {"member": "(+1/0)", "note": "HSE06's, DD-r²SCAN's, HISS's and r²SCAN's rest on an extended curve.", "HSE06": 0.06, "DD-r²SCAN": 0.09, "r²SCAN": 0.03}, {"member": "(0/-1)", "HSE06": 0.0, "DD-r²SCAN": 0.01, "r²SCAN": 0.08}]}, {"quantity": "the classical barrier to capturing a hole, in eV, where the level is in the gap and the curves give one under 2.5", "methods_and_checks": ["DFT, in supercells of 120 to 224 sites, with the screened hybrid HSE06, r²SCAN with 1/ε∞ of exact exchange (DD-r²SCAN), the middle-range hybrid HISS and plain r²SCAN. Each has its own band edges and its own curves, along the line between the two charges' minima. A small v is a vacancy. These missed their lab check: half of 16 in HSE06 were 0.12 to 2.3 eV where the measured activation energy is under 0.09, so a high one doesn't show that the real capture is slow."], "members": [{"member": "(+2/+1)", "note": "Its own record has further notes. HSE06's, DD-r²SCAN's and HISS's rest on an extended curve.", "DD-r²SCAN": 0.09}, {"member": "(+1/0)", "note": "HSE06's and r²SCAN's rest on an extended curve.", "HSE06": 0.06, "r²SCAN": 0.0}, {"member": "(0/-1)"}]}]}